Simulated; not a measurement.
{"formula": "Ca2(O2)F5", "space_group": "Cmmm", "property": "Bader charges", "method": {"name": "r²SCAN, with Bader's analysis of the density", "program": "our DFT code", "known_error": "In our tests on over 100 crystals, our DFT code's and VASP's mean charges of an element differed by 0.01 e in the median, and by about 0.3 e at most, in perchlorates, where our DFT code's match a calculation with all the electrons."}, "notes": ["Sites are numbered by element in the order of the structure's list, and are given only where an element's atoms differ by 0.05 e or more.", "A Bader charge is not an oxidation state: in a salt it's usually smaller, and in an alloy it also counts how the atoms share the space.", "Our own script averages the atoms' charges, and gives any maximum of the density on a bond between two like atoms of a non-metal or metalloid to those atoms.", "The remaining notes are on the crystal's structure and ground state.", "Where the moments lie on non-metals, the gap in r²SCAN can be far narrower than a hybrid functional's.", "r²SCAN can choose the wrong magnetic order, or give one to a crystal that really has none."], "caution": "The crystal's structure or ground state is in some doubt; see the notes after the results.", "structure": {"cell": {"a": 4.265, "b": 14.486, "c": 4.505}, "sites": [["Ca", "4i", 0, 0.1493, 0], ["O", "4j", 0, 0.4604, 0.5], ["F", "2a", 0, 0, 0], ["F", "4i", 0, 0.3107, 0], ["F", "4j", 0, 0.1232, 0.5]], "relaxed_in": "r²SCAN", "starting_structure": "a calculated one from the Alexandria database"}, "values": {"mean_charges_e": {"Ca": 1.68, "O": 0.24, "F": -0.77}, "charges_of_unlike_sites_e": {"F1": -0.83, "F2": -0.83, "F3": -0.67}, "mean_basin_volumes_Å3": {"Ca": 11.9, "O": 12.4, "F": 17.3}}, "ground_state": {"method": "r²SCAN", "program": "our DFT code", "energy_above_hull_meV_per_atom": 118, "magnetic_order": "ferromagnetic", "kind_of_order_is_decided_in_this_method": false}, "notes_on_the_results": {"notes": ["The basins leave out 3% of the cell, where the density is under 0.001 electrons per bohr³.", "The remaining notes are on the crystal's structure and ground state.", "The magnetic order is undecided, since the lowest states are too close to rank with confidence."]}, "run_times": {"this_property": ["Our DFT code, r²SCAN single point with Bader charges (9 atoms, 288 k-points, spin-polarised): 45 s on 4 vCPUs (Intel Xeon)."]}}